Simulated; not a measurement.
{"material": "amorphous Ta₃₈Al₃₁Hf₃₁ oxide", "nominal_atomic_percent": {"Al": 10.21, "Hf": 10.21, "O": 67.05, "Ta": 12.52}, "how_its_cells_were_made": "The learned potential PET-MAD-S 1.6 cooled 6 melts of about 97 atoms (starting temperature 3800 to 4400 K) at 84 to 97 K/ps, with its pressure corrected to DFT's, to 45% of their starting temperature, and then to 300 K in a few ps. VASP, in r²SCAN+rVV10 without spin, then relaxed each glass's atoms and volume at 0 K. Springs kept the hot anions from pairing. So fast a quench leaves more disorder than a real glass has, and the composition may really crystallise or unmix.", "cell": "Number 2 of 6. One cell's values scatter about the glass's.", "atoms_in_the_cell": {"Al": 10, "Hf": 10, "O": 65, "Ta": 12}, "structure": {"method": "A learned potential's quench, last relaxed in r²SCAN+rVV10 by our DFT code.", "cubic_cell_side_angstrom": 10.542, "positions_angstrom": {"Al": [[7.1, 10.34, 0.23], [0.35, 4.46, 3.52], [8.64, 5.85, 1.78], [5.99, 7.41, 0.25], [5.39, 2.25, 5.4], [0.03, 1.24, 2.72], [1.63, 1.82, 0.25], [4.68, 1.65, 1.05], [5.87, 9.41, 2.52], [3.41, 0.14, 6.93]], "Hf": [[0.9, 5.18, 0.26], [3.24, 3.9, 2.07], [2.97, 0.31, 3.9], [4.32, 9.33, 9.37], [8.11, 2.62, 3.14], [6.57, 3.85, 0.14], [3.56, 7.62, 3.09], [1.23, 7.99, 8.17], [2.85, 5.18, 5.69], [0.33, 10.25, 5.82]], "O": [[6.82, 5.04, 5.87], [4.47, 9.5, 3.59], [9.48, 6.11, 0.04], [4.45, 3.99, 5.13], [1.07, 0.65, 1.39], [2.18, 9.19, 3.04], [8.4, 2.94, 5.3], [7.51, 9.16, 1.48], [7.53, 4.85, 2.98], [6.99, 9.34, 3.89], [3.05, 3.89, 8.09], [0.45, 9.89, 7.88], [5.58, 6.78, 4.62], [8.57, 0.23, 9.98], [0.52, 4.18, 9.07], [8.05, 7.5, 5.81], [2.26, 6.27, 7.37], [8.02, 3.07, 1.19], [3.48, 1.78, 2.48], [0.74, 8.71, 10.04], [7.08, 6.85, 8.28], [3.37, 1.96, 10.32], [9.91, 7.0, 8.08], [5.14, 3.34, 1.47], [5.86, 1.96, 9.97], [4.05, 1.13, 5.48], [8.64, 7.22, 2.86], [1.27, 3.96, 6.17], [0.58, 1.64, 9.39], [5.25, 7.9, 1.77], [10.34, 5.25, 2.05], [8.84, 0.77, 2.71], [2.75, 1.65, 7.71], [4.74, 0.42, 8.2], [10.22, 5.56, 4.72], [1.41, 3.33, 1.14], [6.25, 9.02, 9.91], [9.05, 5.01, 7.16], [9.24, 9.64, 4.74], [6.21, 2.88, 3.93], [8.64, 10.18, 7.14], [0.2, 1.56, 6.81], [2.19, 7.26, 1.57], [5.8, 0.35, 1.43], [7.65, 4.22, 8.96], [3.04, 4.95, 0.28], [0.42, 8.05, 6.08], [10.36, 9.1, 1.99], [4.99, 4.28, 9.33], [8.59, 2.14, 7.98], [6.65, 0.87, 5.59], [3.22, 9.78, 0.35], [2.1, 4.4, 3.67], [5.83, 2.81, 7.12], [2.3, 10.01, 5.73], [0.93, 0.77, 4.13], [7.06, 5.98, 0.45], [4.61, 6.01, 7.2], [2.82, 6.82, 4.7], [4.56, 7.17, 9.67], [3.04, 9.02, 7.92], [10.13, 2.91, 3.24], [1.82, 6.57, 9.61], [4.47, 5.45, 2.8], [5.92, 8.77, 6.59]], "Ta": [[1.55, 9.03, 1.14], [9.65, 0.64, 8.54], [9.68, 6.67, 6.07], [8.78, 9.05, 2.91], [6.11, 6.84, 6.49], [1.22, 2.95, 7.72], [5.87, 4.92, 4.0], [8.53, 5.9, 8.95], [7.37, 9.77, 5.76], [4.46, 2.46, 8.62], [3.46, 5.7, 8.96], [7.79, 3.46, 6.91]]}}, "density": {"method": "The volume that VASP's r²SCAN+rVV10 gave after the learned potential's quench.", "known_error": "It was 4% from the measured density (root mean square) in 45 oxide glasses and dense films.", "g_per_cm3": 7.46}, "thermal_conductivity": {"method": "Calculated by the harmonic theory of Allen and Feldman, in r²SCAN+rVV10 without spin, by our plane-wave PAW DFT code. That relaxed the cell's atoms again at its volume, to 0.003 eV/Å, and found its force constants by perturbation theory, at 500 eV and Γ. They were interpolated to 4×4×4 wavevectors, with the long-ranged forces of the Born charges. A mode's diffusivity sums its couplings to the others by the heat flux, and we gave that sum's delta function a Gaussian's standard deviation of 1.3 meV, which is four spacings of the lower half of the modes. The modes have Bose–Einstein statistics, and the structure is frozen at every temperature. Anharmonicity, the long free paths of sound waves, any electrons' heat and a film's interfaces are left out.", "known_error": "It usually reads low, and it failed its check on films. For about 55 bulk oxide glasses at room temperature, it gave a median 0.8 of the measured value, and 0.65 to 1.1 for eight in ten. About a quarter of those were measured as diffusivities, which we multiplied by our own heat capacities. For 19 oxide and nitride films the median was 0.8 too, but that range was 0.5 to 1.6, and it predicted the changes between one laboratory's films no better than assuming none. In–Zn and In–Ga–Zn oxides read 0.45 to 0.75, and no oxide of Hf or Zr could be checked. Other temperatures are nearly unchecked, and the cold values can be much lower still, as Si₃N₄'s was at 100 K.", "at_300_k_w_per_m_k": 0.801, "along_x_y_and_z_at_300_k_w_per_m_k": [0.799, 0.795, 0.811], "by_temperature_w_per_m_k": {"100 K": 0.362, "150 K": 0.516, "200 K": 0.638, "250 K": 0.731, "300 K": 0.801, "400 K": 0.894, "500 K": 0.947, "600 K": 0.981}}, "dielectric_response": {"method": "Perturbation theory in r²SCAN+rVV10 by our DFT code, on a shifted 2×2×2 mesh, with the ions' part from the harmonic modes at Γ. One soft mode can dominate that part in a cell.", "known_error": "These weren't themselves checked against measurements. In 356 oxide cells both constants were a median 2% above those of a method in VASP, whose static constant erred by about 25% against measured oxides. That one was 1.6 to 1.8 times too high for five of nine films with much La or Zr, and only 0.4 to 0.6 of the four highest measured constants, those of Nb₂O₅, SrTa₂O₆, LaLuO₃ and a bismuth borate.", "electronic_dielectric_constant": 4.07, "static_dielectric_constant": 16.6, "mean_born_charges_e": {"Al": 3.16, "Hf": 5.04, "O": -2.33, "Ta": 5.77}}, "run_times": ["r²SCAN+rVV10 relaxation, perturbation theory with a field and Allen–Feldman sums in our DFT code (97 atoms): 541 s on 16 vCPUs (AMD EPYC)."]}